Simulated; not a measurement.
{"material": "amorphous Pr₀.₇Zr₀.₃O₁N₀.₄₃ on GaN", "family": "amorphous insulators on GaN and silicon carbide", "design": {"channel": "GaN", "host": "Pr", "guest": "Zr", "share": 0.3, "nitrogen": 0.3}, "what": "one cell of amorphous Pr₀.₇Zr₀.₃O₁N₀.₄₃", "formula": "Pr28Zr12N18O39", "method": "Quenched from the melt with the learned potential PET-MAD, which also gave the vibrations, and relaxed with its cell in r²SCAN (our DFT code). The gap with vibrations is from one snapshot, so its difference from the gap at rest is noisy. A gap is at Γ. It passes over one filled level for every 20 anions, and up to as many empty ones that are spread over fewer than ten atoms. The optical permittivity is from r²SCAN in VASP.", "check_against_measurements": {"summary": "Barriers for holes were compared with 18 photoemission values from three groups, mostly of simple oxides on GaN. A change of insulator within one group's values was 0.63 eV off, against 1.03 eV for predicting no change, but among the metal oxides alone it was hardly better than predicting no change. Barriers for electrons failed the same check (1.6 eV off, no better than no change), and oxynitrides, the interface's own dipole and the other properties are unchecked.", "properties": {"barrier for holes": {"bar": "missed, with an error in a change of 0.63 eV, where 0.5 was allowed and predicting no change gives 1.03", "least_change_taken_as_resolved": "0.65 eV"}}, "failed": {"barrier for electrons": "an error in a change of 1.63 eV, against a bar of 0.50 and 1.60 for predicting no change"}}, "known_limit": "Against 12 measured cases on GaN and SiC, ten of this method's conduction edges were within about 0.8 eV, as often high as low. MgO's was about 3 eV too low, and that of an oxide of Al and Ti 1.5 eV too high. So a change in the barrier for electrons between insulators was no better than predicting none. Where our DFT code holds a lanthanide's 4f shell in the core, it uses pslibrary's PAW files with an added f projector. That projector was set by agreement with VASP, so a repeat in VASP isn't wholly independent.", "caveats": ["The learned potential treated Pr as La. DFT has Pr with its 4f shell in the core, so the edges leave out any 4f levels.", "By our own rule, a cell is partly crystallised if its cations' strongest Bragg peak is over half a perfect crystal's. Glassy ones have 0.15 to 0.4 of it, and some lie between.", "The hybrid's gaps of these glasses can miss those of real films by about 2 eV either way. Silica's is 9.9 eV against a measured 8.9 (Afanas'ev and Stesmans, 2000), and MgO's barriers on GaN are 2.3 eV for holes and 0.1 for electrons, against a measured 1.2 and 2.8 (Supardan and colleagues, 2019)."], "quench_ps": 13.8, "partly_crystallised": true, "density_g_cm3": 5.946, "optical_permittivity_zz": 5.024, "gap_ev": {"r2scan": 2.642, "hse06": 3.366, "dielectric_dependent_pbe0": 3.714, "dielectric_dependent_pbe0_with_vibrations": 3.495}, "cations": {"Pr": {"anions_around": 6.143, "median_bond_angstrom": 2.45}, "Zr": {"anions_around": 4.917, "median_bond_angstrom": 2.109}}, "largest_force_left_ev_angstrom": 0.032, "structure_from_learned_potential": {"lattice_angstrom": [[11.979, 0.0, 0.0], [0.0, 11.979, 0.0], [0.0, 0.0, 11.979]], "sites_fractional": [["O", 0.7833, 0.0633, 0.6971], ["N", 0.5939, 0.828, 0.1432], ["O", 0.3299, 0.7954, 0.7419], ["N", 0.6827, 0.1268, 0.2043], ["Pr", 0.3181, 0.3427, 0.6859], ["Zr", 0.3283, 0.327, 0.0033], ["O", 0.9669, 0.0258, 0.5272], ["Pr", 0.1437, 0.0779, 0.904], ["Pr", 0.2868, 0.6289, 0.3332], ["O", 0.6856, 0.6045, 0.9138], ["O", 0.1528, 0.4821, 0.3614], ["Pr", 0.0748, 0.3243, 0.0801], ["N", 0.885, 0.4892, 0.4286], ["O", 0.232, 0.756, 0.4627], ["O", 0.1151, 0.884, 0.6828], ["Pr", 0.8768, 0.0923, 0.1234], ["Zr", 0.5302, 0.4639, 0.4604], ["O", 0.3909, 0.5434, 0.4967], ["Pr", 0.1523, 0.0826, 0.6099], ["Zr", 0.845, 0.1463, 0.5278], ["N", 0.0755, 0.0079, 0.1937], ["O", 0.6925, 0.362, 0.8811], ["Pr", 0.4027, 0.9912, 0.7649], ["N", 0.6923, 0.3977, 0.1381], ["Pr", 0.3477, 0.9355, 0.3822], ["Pr", 0.0438, 0.8314, 0.1063], ["Zr", 0.6794, 0.0128, 0.8366], ["N", 0.908, 0.1947, 0.3682], ["Pr", 0.616, 0.2795, 0.6754], ["O", 0.8649, 0.7862, 0.5967], ["O", 0.4379, 0.7581, 0.3851], ["Zr", 0.1849, 0.8136, 0.8268], ["Zr", 0.8239, 0.4555, 0.5897], ["Pr", 0.881, 0.2285, 0.8282], ["Pr", 0.0067, 0.5777, 0.2528], ["Pr", 0.7327, 0.6911, 0.7302], ["Zr", 0.2408, 0.0726, 0.1694], ["N", 0.1539, 0.2232, 0.47], ["Pr", 0.8162, 0.4839, 0.0094], ["N", 0.6596, 0.476, 0.5812], ["O", 0.4439, 0.6254, 0.9232], ["Zr", 0.5431, 0.4714, 0.1899], ["Pr", 0.0548, 0.8317, 0.4876], ["Pr", 0.6275, 0.239, 0.0349], ["Pr", 0.0538, 0.383, 0.4991], ["N", 0.4835, 0.3717, 0.3103], ["O", 0.9944, 0.1753, 0.9897], ["O", 0.1376, 0.2182, 0.2361], ["O", 0.9002, 0.6625, 0.0838], ["O", 0.3275, 0.925, 0.1785], ["O", 0.1565, 0.6611, 0.8982], ["N", 0.4848, 0.4004, 0.0249], ["N", 0.858, 0.2916, 0.6196], ["O", 0.2399, 0.4069, 0.8837], ["N", 0.7615, 0.8552, 0.8362], ["Pr", 0.9237, 0.9268, 0.7357], ["Pr", 0.4265, 0.8427, 0.0288], ["O", 0.4793, 0.4034, 0.7694], ["O", 0.0204, 0.1118, 0.7533], ["Pr", 0.5471, 0.1792, 0.3487], ["O", 0.2798, 0.1546, 0.7448], ["N", 0.2721, 0.9224, 0.9202], ["N", 0.622, 0.5651, 0.3289], ["O", 0.8244, 0.9129, 0.1443], ["Zr", 0.6717, 0.9448, 0.238], ["Zr", 0.5607, 0.7203, 0.2829], ["O", 0.0371, 0.8904, 0.9142], ["O", 0.8895, 0.5541, 0.7124], ["O", 0.602, 0.7551, 0.6066], ["O", 0.6785, 0.1396, 0.4973], ["O", 0.1546, 0.4371, 0.6542], ["O", 0.3468, 0.1323, 0.2959], ["O", 0.4772, 0.3114, 0.5423], ["N", 0.2545, 0.4119, 0.1266], ["O", 0.9681, 0.3977, 0.9176], ["O", 0.5331, 0.9444, 0.9075], ["Pr", 0.7971, 0.3557, 0.3016], ["Pr", 0.7916, 0.682, 0.4403], ["O", 0.5593, 0.1079, 0.7476], ["O", 0.5411, 0.9902, 0.3557], ["N", 0.759, 0.1153, 0.9439], ["Pr", 0.4068, 0.7239, 0.5905], ["O", 0.9592, 0.734, 0.3492], ["Pr", 0.7495, 0.7769, 0.0195], ["Pr", 0.067, 0.5145, 0.8023], ["Zr", 0.0622, 0.1182, 0.3559], ["Pr", 0.2796, 0.3206, 0.3211], ["N", 0.2637, 0.1722, 0.0335], ["O", 0.1648, 0.6803, 0.173], ["N", 0.6876, 0.824, 0.3622], ["O", 0.1631, 0.9877, 0.4312], ["Pr", 0.2877, 0.5869, 0.0307], ["O", 0.438, 0.625, 0.1815], ["O", 0.4319, 0.9336, 0.5687], ["Zr", 0.5457, 0.493, 0.8953], ["Pr", 0.6245, 0.9324, 0.5279], ["O", 0.931, 0.4136, 0.1737]]}, "structure_after_r2scan": {"lattice_angstrom": [[12.105, -0.211, 0.065], [-0.211, 11.9, -0.174], [0.065, -0.174, 11.477]], "sites_fractional": [["O", 0.7855, 0.0638, 0.7037], ["N", 0.6037, 0.8255, 0.1403], ["O", 0.3444, 0.82, 0.786], ["N", 0.6777, 0.1451, 0.2172], ["Pr", 0.3056, 0.3465, 0.6541], ["Zr", 0.3385, 0.3215, 0.9541], ["O", 0.9589, 0.0116, 0.542], ["Pr", 0.1304, 0.0759, 0.9209], ["Pr", 0.2888, 0.6219, 0.3425], ["O", 0.6855, 0.6083, 0.924], ["O", 0.157, 0.4748, 0.3415], ["Pr", 0.0738, 0.3431, 0.0623], ["N", 0.8845, 0.4945, 0.426], ["O", 0.2255, 0.7493, 0.4757], ["O", 0.1225, 0.8841, 0.6924], ["Pr", 0.8689, 0.1116, 0.1345], ["Zr", 0.5301, 0.4719, 0.4733], ["O", 0.3912, 0.5402, 0.5294], ["Pr", 0.1465, 0.081, 0.607], ["Zr", 0.8479, 0.1381, 0.5237], ["N", 0.1205, 0.0139, 0.1713], ["O", 0.682, 0.3649, 0.864], ["Pr", 0.3948, 0.0198, 0.7858], ["N", 0.6887, 0.4009, 0.1383], ["Pr", 0.3405, 0.9328, 0.3874], ["Pr", 0.0743, 0.8287, 0.109], ["Zr", 0.6781, 0.0125, 0.8465], ["N", 0.9177, 0.1789, 0.3591], ["Pr", 0.6155, 0.2734, 0.6778], ["O", 0.8648, 0.7751, 0.6034], ["O", 0.4342, 0.7618, 0.4062], ["Zr", 0.1846, 0.8155, 0.8418], ["Zr", 0.8283, 0.4581, 0.594], ["Pr", 0.8822, 0.2243, 0.8243], ["Pr", 0.0055, 0.5768, 0.2514], ["Pr", 0.7234, 0.6915, 0.7353], ["Zr", 0.2875, 0.0313, 0.1282], ["N", 0.1724, 0.2177, 0.4598], ["Pr", 0.814, 0.4837, 0.0004], ["N", 0.662, 0.477, 0.5935], ["O", 0.4486, 0.6232, 0.9008], ["Zr", 0.5465, 0.4794, 0.1925], ["Pr", 0.0527, 0.8257, 0.4934], ["Pr", 0.6117, 0.2347, 0.0438], ["Pr", 0.0503, 0.3668, 0.4672], ["N", 0.48, 0.3789, 0.3123], ["O", 0.9916, 0.1794, 0.9926], ["O", 0.1087, 0.2413, 0.2235], ["O", 0.9092, 0.6532, 0.0837], ["O", 0.3638, 0.8921, 0.1846], ["O", 0.1607, 0.6577, 0.8963], ["N", 0.4806, 0.4122, 0.0249], ["N", 0.8692, 0.2922, 0.6127], ["O", 0.2211, 0.3955, 0.8553], ["N", 0.7563, 0.8592, 0.8484], ["Pr", 0.9208, 0.9247, 0.7394], ["Pr", 0.4481, 0.8192, 0.0072], ["O", 0.4532, 0.3653, 0.7916], ["O", 0.0217, 0.1066, 0.7617], ["Pr", 0.534, 0.1851, 0.3622], ["O", 0.2742, 0.1631, 0.7357], ["N", 0.2503, 0.9108, 0.9776], ["N", 0.6142, 0.581, 0.3404], ["O", 0.8225, 0.9317, 0.1602], ["Zr", 0.6674, 0.9542, 0.2445], ["Zr", 0.5534, 0.7322, 0.2918], ["O", 0.0309, 0.8857, 0.9179], ["O", 0.8857, 0.559, 0.7243], ["O", 0.5858, 0.7668, 0.6282], ["O", 0.6804, 0.1478, 0.5019], ["O", 0.1427, 0.441, 0.624], ["O", 0.3492, 0.1223, 0.2769], ["O", 0.4826, 0.3096, 0.5409], ["N", 0.2583, 0.4025, 0.0955], ["O", 0.9611, 0.3979, 0.9032], ["O", 0.5268, 0.9771, 0.9288], ["Pr", 0.7932, 0.3491, 0.2985], ["Pr", 0.7901, 0.6917, 0.4314], ["O", 0.5658, 0.0844, 0.7267], ["O", 0.5304, 0.9944, 0.3641], ["N", 0.7524, 0.1291, 0.953], ["Pr", 0.3973, 0.7349, 0.6118], ["O", 0.9566, 0.7428, 0.3393], ["Pr", 0.7712, 0.7795, 0.0342], ["Pr", 0.0682, 0.5123, 0.7885], ["Zr", 0.0815, 0.1146, 0.333], ["Pr", 0.2814, 0.3131, 0.2784], ["N", 0.3145, 0.1585, 0.0004], ["O", 0.1746, 0.6704, 0.1792], ["N", 0.6812, 0.838, 0.3722], ["O", 0.1529, 0.9775, 0.4222], ["Pr", 0.2967, 0.5798, 0.0307], ["O", 0.4354, 0.6273, 0.1823], ["O", 0.4099, 0.9433, 0.5841], ["Zr", 0.5477, 0.4861, 0.8875], ["Pr", 0.603, 0.948, 0.5458], ["O", 0.9247, 0.4105, 0.167]]}, "run_times": ["r²SCAN and HSE06 on the channel's crystal in our DFT code (4 atoms): 11 s on 16 vCPUs (Intel Xeon).", "melt, quench and vibrations of the glass with PET-MAD, 6 runs (97 atoms): 1,571 to 1,630 s each on 4 vCPUs (AMD EPYC).", "r²SCAN relaxation of the glass in our DFT code, 6 runs (97 atoms): 340 to 2,204 s each on 16 vCPUs (AMD EPYC, Intel Xeon).", "levels of the glass in our DFT code, once with HSE06 and twice with dielectric-dependent PBE0, 6 runs (97 atoms): 282 to 773 s each on 16 vCPUs (AMD EPYC, Intel Xeon).", "melt and quench of the insulator on the channel with PET-MAD, 10 runs (273 atoms): 1,049 to 1,931 s each on 16 vCPUs (AMD EPYC).", "r²SCAN relaxation of the stack in our DFT code, 10 runs (363 atoms): 423 to 1,764 s each on 16 vCPUs (AMD EPYC, Intel Xeon)."]}